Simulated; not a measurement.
{"material": "amorphous SiO₂/largely crystalline HfO₂ with an oxide layer of 75% La and 25% Ba", "family": "dipole layers between amorphous silica and largely crystalline hafnia", "design": {"dopant": "La", "codopant": "Ba", "share": 25}, "added_cations_1e14_per_cm2": {"Ba": 1.81, "La": 5.44}, "method": "Learned potentials made this structure. NEP89 quenched the two films, and PET-MAD relaxed them, and then, with every mass set to 25 u, melted the middle of the stack at 5000 K, held it at 3200 K for 4.5 ps, cooled it to 1400 K in 9 ps and then to 100 K, and relaxed it. r²SCAN at 500 eV (PAW, Γ point, dipole correction) then relaxed it for up to 12 steps, towards 0.12 eV/Å. Atoms tagged 0 stayed where the potentials put them, and those tagged 2 moved as one body. The undoped stacks' and crystalline oxides' values were calculated beforehand in the DFT code, with the same PAW files. A threshold shift is the vacuum step of a blank, which is the same stack with a layer of HfO₂, less this stack's.", "check_against_measurements": "This method missed its check: for six elements, differences between mean shifts were 0.32 V off, where 0.25 was allowed and predicting no change gives 0.44. That supports a large change's direction, and not its size. The other quantities are unchecked. No measured shift was compared for Ba.", "limits": "There is no silicon channel, gate metal or fixed charge, and the layer was put at the interface by hand. The potentials have no explicit long-range electrostatics. PET-MAD's energies favour large dipoles more than r²SCAN's do, so it probably exaggerates differences between layers. The slab's free faces can set its gap. The melt's height is fixed by an assumed volume for each oxide, which the added thickness mostly repeats.", "note": "This is one small glass. Its step scatters from glass to glass by 0.6 to 1.2 V, depending on the layer, so only the mean of many is a prediction. A state's shares are as the DFT code divides it among the atoms, and another division would give other shares.", "zero_of_the_shifts": "The blank only adds HfO₂ to HfO₂, which should shift nothing, yet its vacuum step lies 0.26 ± 0.05 V from that of the stack with no layer, for an unknown cause. So the zero of these shifts is unsure by about that much, and those from the blank were mostly more negative than the measured ones.", "threshold_shift_of_all_cells_V": {"mean": -0.888, "standard_error": 0.074, "cells": 128, "mean_from_the_stack_with_no_layer": -0.624}, "r2SCAN": {"vacuum_step_hafnia_less_silica_eV": -0.43, "slab_gap_eV": 3.867, "highest_filled_state_shares": {"Si": 0.0, "O": 0.95, "Hf": 0.05, "Ba": 0.0, "La": 0.0}, "lowest_empty_state_shares": {"Si": 0.04, "O": 0.5, "Hf": 0.03, "Ba": 0.13, "La": 0.3}, "threshold_shift_V": -1.591, "largest_force_left_eV_per_angstrom": 0.053, "dopants": {"Ba": {"effective_coordination_number": 5.26, "oxygen_bond_angstrom": 2.672, "share_of_its_oxygens_on_Si": 0.75, "share_of_its_oxygens_on_Hf": 0.08}, "La": {"effective_coordination_number": 5.01, "oxygen_bond_angstrom": 2.409, "share_of_its_oxygens_on_Si": 0.38, "share_of_its_oxygens_on_Hf": 0.62}}, "Si_O_Si_bridges": 43, "oxygens_on_one_Si": 10, "O_O_bonds": 0}, "structure_from_the_learned_potentials": {"cell_angstrom": [10.5, 10.5, 30.0], "elements": "Si O O Si O O Si O O O O O O O O O O O Si Si O Si O O O O Si Si O O Si O O Si Si O Si O Si Si O O O O Si Si O O O O O O O Si Si O O O Si Si Si O O Si O O O Si O O O Si O Hf Hf O Hf O O O Hf O O Hf O O O O O O Hf Hf Hf O O O O Hf O Hf Hf O O Hf Hf O O Hf O Hf Hf O Hf O Hf O Hf O O O O O Hf O O Hf O O O Hf O O O O O O O O O O O Hf O Hf O Ba La O O O La La O La O O O Ba O La O O La", "tags": "1101100101110010011011110110010001000101000001111001001000110110100010101112221221122122211212112222111212211222211211112211221211212112212211121111111111111111111", "positions_angstrom": [[3.43, 9.833, 11.62], [3.324, 6.646, 10.056], [6.627, 9.704, 5.612], [0.768, 0.48, 11.61], [6.541, 6.116, 12.42], [6.718, 4.893, 7.806], [4.509, 2.993, 8.519], [5.89, 2.932, 9.36], [7.6, 8.615, 7.904], [10.28, 0.522, 12.856], [3.834, 6.162, 12.659], [6.429, 9.694, 10.199], [5.556, 5.339, 5.469], [1.045, 4.351, 6.13], [3.832, 9.799, 10.066], [8.348, 3.036, 8.47], [1.243, 9.675, 5.743], [7.516, 4.639, 10.437], [0.001, 5.961, 11.017], [0.204, 8.68, 6.52], [2.81, 8.396, 11.996], [6.395, 10.269, 11.749], [2.386, 0.518, 12.027], [0.047, 7.139, 9.925], [4.457, 6.346, 7.589], [6.465, 1.378, 11.776], [2.845, 6.849, 11.588], [7.862, 9.688, 6.689], [9.864, 2.401, 6.433], [10.416, 4.43, 10.486], [4.021, 10.445, 8.629], [7.293, 3.114, 6.021], [2.915, 6.08, 5.496], [0.99, 3.174, 10.121], [3.371, 5.82, 8.651], [4.822, 3.277, 6.94], [7.117, 3.914, 9.05], [0.822, 9.653, 10.642], [1.555, 5.878, 6.385], [7.584, 6.084, 11.205], [3.652, 4.265, 9.069], [3.831, 10.454, 5.508], [1.917, 5.953, 7.967], [3.85, 1.557, 8.718], [6.113, 4.17, 6.468], [3.095, 0.775, 16.107], [7.278, 7.197, 10.1], [9.094, 6.138, 11.865], [4.838, 10.048, 12.421], [1.891, 1.73, 6.362], [5.171, 9.845, 7.647], [2.537, 1.964, 15.192], [8.015, 0.734, 7.178], [0.844, 2.901, 6.866], [5.25, 5.589, 13.273], [9.223, 9.119, 6.011], [2.683, 10.059, 7.793], [0.941, 3.118, 8.479], [10.431, 8.744, 9.668], [7.506, 8.699, 9.525], [2.395, 0.167, 6.307], [1.364, 6.178, 11.906], [5.445, 6.111, 14.788], [8.362, 2.306, 6.999], [0.282, 1.755, 10.648], [4.749, 7.971, 5.59], [0.517, 7.113, 6.128], [4.431, 6.442, 5.974], [8.942, 9.236, 10.007], [0.293, 8.938, 8.127], [2.212, 3.4, 11.078], [5.069, 9.499, 6.048], [10.291, 3.834, 20.932], [4.95, 9.048, 16.212], [9.204, 0.227, 18.77], [3.722, 9.108, 22.712], [4.84, 7.36, 23.0], [6.205, 0.357, 24.473], [2.495, 6.457, 19.22], [3.721, 5.614, 22.712], [4.837, 0.359, 22.998], [5.064, 9.363, 18.174], [6.714, 8.875, 15.561], [7.503, 9.103, 24.101], [3.722, 2.111, 22.71], [7.856, 1.705, 19.238], [8.973, 5.606, 22.712], [6.249, 2.103, 22.514], [8.647, 0.353, 24.523], [5.206, 1.898, 18.671], [9.21, 7.481, 19.139], [2.255, 9.107, 24.105], [1.247, 5.393, 20.283], [3.398, 3.861, 24.524], [7.478, 3.805, 20.555], [5.006, 3.837, 20.867], [8.647, 3.852, 24.522], [4.837, 3.862, 22.998], [8.652, 7.355, 24.529], [7.5, 2.102, 24.099], [4.729, 5.256, 16.504], [7.992, 5.996, 19.58], [0.004, 5.189, 18.752], [2.252, 2.109, 24.1], [4.18, 7.453, 18.965], [0.956, 3.86, 24.474], [8.974, 9.103, 22.712], [1.231, 9.314, 20.421], [4.018, 7.352, 16.845], [10.091, 7.355, 23.004], [10.087, 3.854, 22.999], [1.003, 9.098, 22.521], [7.502, 5.604, 24.101], [0.114, 7.397, 20.71], [6.188, 2.185, 20.4], [3.404, 7.362, 24.531], [1.033, 2.169, 20.431], [2.324, 0.655, 20.386], [2.8, 9.684, 15.805], [5.055, 0.515, 20.865], [6.251, 9.101, 22.517], [6.21, 7.355, 24.474], [3.979, 0.352, 19.173], [10.37, 2.234, 18.762], [6.206, 3.858, 24.472], [2.252, 5.61, 24.104], [8.872, 0.379, 16.867], [0.999, 2.103, 22.516], [5.31, 5.677, 18.484], [8.938, 3.86, 19.194], [6.25, 5.605, 22.516], [2.863, 4.885, 16.24], [1.0, 5.603, 22.518], [2.134, 3.657, 19.711], [2.691, 1.115, 17.649], [3.398, 0.361, 24.523], [8.972, 2.102, 22.708], [9.499, 7.137, 17.247], [0.961, 7.354, 24.479], [0.956, 0.359, 24.474], [10.299, 0.331, 20.776], [6.189, 5.442, 20.376], [5.071, 7.138, 20.752], [10.088, 0.354, 22.999], [7.392, 1.652, 14.532], [2.17, 3.959, 13.516], [8.684, 9.808, 14.611], [5.487, 3.539, 15.986], [0.115, 4.491, 15.419], [2.986, 8.98, 19.554], [1.185, 7.987, 16.523], [8.876, 5.669, 15.715], [10.302, 8.069, 14.951], [6.934, 1.98, 16.86], [8.177, 9.113, 19.273], [0.286, 9.197, 18.638], [8.252, 3.99, 17.338], [8.62, 2.467, 12.277], [7.469, 9.551, 12.659], [5.28, 1.897, 13.828], [4.762, 0.643, 15.931], [5.053, 4.012, 13.139], [1.398, 3.444, 17.113]]}, "structure_after_r2SCAN": {"cell_angstrom": [10.5, 10.5, 30.0], "elements": "Si O O Si O O Si O O O O O O O O O O O Si Si O Si O O O O Si Si O O Si O O Si Si O Si O Si Si O O O O Si Si O O O O O O O Si Si O O O Si Si Si O O Si O O O Si O O O Si O Hf Hf O Hf O O O Hf O O Hf O O O O O O Hf Hf Hf O O O O Hf O Hf Hf O O Hf Hf O O Hf O Hf Hf O Hf O Hf O Hf O O O O O Hf O O Hf O O O Hf O O O O O O O O O O O Hf O Hf O Ba La O O O La La O La O O O Ba O La O O La", "tags": "1101100101110010011011110110010001000101000001111001001000110110100010101112221221122122211212112222111212211222211211112211221211212112212211121111111111111111111", "positions_angstrom": [[3.54, 9.786, 11.624], [3.363, 6.649, 10.048], [6.627, 9.704, 5.612], [0.877, 0.382, 11.566], [6.603, 6.142, 12.327], [6.718, 4.893, 7.806], [4.509, 2.993, 8.519], [5.884, 2.942, 9.366], [7.6, 8.615, 7.904], [10.391, 0.378, 12.812], [3.928, 6.04, 12.625], [6.47, 9.568, 10.208], [5.556, 5.339, 5.469], [1.045, 4.351, 6.13], [3.878, 9.767, 10.053], [8.348, 3.036, 8.47], [1.243, 9.675, 5.743], [7.586, 4.589, 10.435], [0.093, 5.902, 11.028], [0.204, 8.68, 6.52], [2.956, 8.34, 12.042], [6.53, 10.135, 11.755], [2.472, 0.453, 12.0], [0.103, 7.067, 9.914], [4.457, 6.346, 7.589], [6.733, 1.228, 11.755], [2.938, 6.8, 11.603], [7.862, 9.688, 6.689], [9.864, 2.401, 6.433], [10.513, 4.357, 10.539], [4.021, 10.445, 8.629], [7.293, 3.114, 6.021], [2.915, 6.08, 5.496], [1.049, 3.094, 10.11], [3.371, 5.82, 8.651], [4.822, 3.277, 6.94], [7.117, 3.914, 9.05], [0.924, 9.544, 10.623], [1.555, 5.878, 6.385], [7.689, 6.041, 11.17], [3.652, 4.265, 9.069], [3.831, 10.454, 5.508], [1.917, 5.953, 7.967], [3.85, 1.557, 8.718], [6.113, 4.17, 6.468], [3.51, 0.438, 15.935], [7.44, 7.104, 10.008], [9.182, 6.075, 11.868], [4.95, 10.033, 12.397], [1.891, 1.73, 6.362], [5.171, 9.845, 7.647], [3.013, 1.645, 14.989], [8.015, 0.734, 7.178], [0.844, 2.901, 6.866], [5.384, 5.478, 13.17], [9.223, 9.119, 6.011], [2.683, 10.059, 7.793], [0.941, 3.118, 8.479], [10.483, 8.672, 9.667], [7.577, 8.638, 9.52], [2.395, 0.167, 6.307], [1.458, 6.13, 11.903], [5.6, 5.944, 14.692], [8.362, 2.306, 6.999], [0.363, 1.657, 10.618], [4.749, 7.971, 5.59], [0.517, 7.113, 6.128], [4.431, 6.442, 5.974], [9.006, 9.195, 10.014], [0.293, 8.938, 8.127], [2.32, 3.274, 10.997], [5.069, 9.499, 6.048], [10.712, 3.508, 20.765], [5.36, 8.684, 16.055], [9.643, -0.066, 18.603], [4.179, 8.781, 22.547], [5.297, 7.032, 22.836], [6.662, 0.029, 24.308], [2.907, 6.184, 19.109], [4.178, 5.286, 22.548], [5.294, 0.031, 22.833], [5.456, 9.034, 18.007], [7.158, 8.385, 15.55], [7.96, 8.775, 23.937], [4.179, 1.783, 22.546], [8.3, 1.402, 19.085], [9.43, 5.278, 22.548], [6.706, 1.775, 22.35], [9.104, 0.025, 24.358], [5.639, 1.59, 18.514], [9.615, 7.211, 19.038], [2.712, 8.779, 23.94], [1.677, 5.064, 20.114], [3.855, 3.533, 24.36], [7.9, 3.499, 20.391], [5.443, 3.511, 20.699], [9.104, 3.524, 24.357], [5.294, 3.534, 22.834], [9.109, 7.027, 24.364], [7.957, 1.774, 23.934], [5.009, 4.987, 16.398], [8.42, 5.694, 19.425], [0.459, 4.837, 18.572], [2.709, 1.781, 23.936], [4.596, 7.168, 18.848], [1.413, 3.532, 24.31], [9.431, 8.775, 22.547], [1.663, 9.005, 20.268], [4.317, 7.06, 16.742], [10.548, 7.027, 22.839], [10.544, 3.526, 22.834], [1.46, 8.77, 22.356], [7.959, 5.276, 23.937], [0.527, 7.086, 20.565], [6.626, 1.864, 20.245], [3.861, 7.034, 24.366], [1.468, 1.856, 20.271], [2.753, 0.353, 20.198], [3.158, 9.369, 15.606], [5.492, 0.193, 20.695], [6.708, 8.773, 22.352], [6.667, 7.027, 24.31], [4.409, 0.045, 19.015], [10.803, 1.907, 18.592], [6.663, 3.53, 24.308], [2.709, 5.282, 23.94], [9.282, 0.099, 16.696], [1.456, 1.775, 22.352], [5.711, 5.378, 18.321], [9.363, 3.568, 19.044], [6.707, 5.277, 22.352], [3.149, 4.571, 16.134], [1.457, 5.275, 22.354], [2.568, 3.341, 19.563], [3.097, 0.791, 17.468], [3.855, 0.033, 24.358], [9.429, 1.774, 22.544], [9.977, 6.828, 17.177], [1.418, 7.026, 24.315], [1.413, 0.031, 24.309], [10.736, 0.024, 20.614], [6.608, 5.124, 20.211], [5.51, 6.814, 20.608], [10.545, 0.026, 22.834], [7.688, 1.399, 14.447], [2.381, 3.77, 13.416], [8.946, 9.531, 14.485], [5.842, 3.317, 15.794], [0.374, 4.146, 15.132], [3.443, 8.679, 19.483], [1.577, 7.674, 16.351], [9.228, 5.536, 15.555], [10.559, 7.643, 14.806], [7.354, 1.755, 16.738], [8.595, 8.848, 19.13], [0.721, 8.901, 18.483], [8.685, 3.704, 17.186], [8.813, 2.402, 12.32], [7.519, 9.291, 12.652], [5.523, 1.804, 13.814], [5.179, 0.278, 15.776], [5.268, 3.906, 12.962], [1.652, 3.083, 16.905]]}, "run_times": ["melt and quench of 2 cells with the learned potential PET-MAD, 64 runs (163 atoms): 2,052 to 6,384 s each on 4 vCPUs (AMD EPYC, Intel Xeon).", "r²SCAN relaxation, 128 runs (163 atoms): 150 to 1,364 s each on 16 vCPUs (AMD EPYC, Intel Xeon).", "HSE06 single point, 4 runs (163 atoms): 572 to 714 s each on 16 vCPUs (AMD EPYC)."]}